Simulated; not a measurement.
{"formula": "PdInGa2", "space_group": "Cmcm", "property": "plasma frequency and Fermi velocity", "method": {"name": "r²SCAN", "program": "The DFT code and BoltzTraP2 26.3.1", "known_error": "In our tests on 28 metals, its plasma frequencies missed the measured ones by 13% in the median and were mostly too high, most of all in the magnets Fe and FeSn, at 1.7 and 2.6 times the measured."}, "notes": ["BoltzTraP2 interpolated the bands from 684 irreducible k-points. The sums over the Fermi surface are at 300 K, without spin–orbit coupling. The plasma frequency is Drude's, unscreened. All electrons are taken to have one mean free path λ, which isn't calculated. Correlations that make electrons heavier are left out."], "values": {"plasma_frequency_eV": 5.91, "rms_fermi_velocity_1e5_m_per_s": 10.0, "resistivity_times_mean_free_path_1e-16_ohm_m2": 14.6, "lowest_plasma_frequency_eV": 5.54, "highest_plasma_frequency_eV": 6.51, "resistivity_times_mean_free_path_along_best_axis_1e-16_ohm_m2": 12.1, "resistivity_times_mean_free_path_along_worst_axis_1e-16_ohm_m2": 16.7}, "structure": {"cell": {"a": 3.882, "b": 9.222, "c": 8.08}, "sites": [["Pd", "4c", 0, 0.2118, 0.25], ["In", "4c", 0, 0.9261, 0.25], ["Ga", "8f", 0, 0.359, 0.5398]], "relaxed_in": "r²SCAN", "starting_structure": "a calculated one from the Alexandria database"}, "ground_state": {"method": "r²SCAN", "program": "dft", "energy_above_hull_meV_per_atom": 39, "magnetic_order": "none"}, "notes_on_the_results": {"notes": ["The plasma frequency is 6.51 eV along a, 5.63 along c and 5.54 along b, with a root mean square of 5.91. On their own k-mesh, these sums have 0.24 states per eV and atom at the Fermi level.", "The resistivity times λ is 12.1 × 10⁻¹⁶ Ω m² along a, 16.0 along b and 16.7 along c, with a harmonic mean of 14.6."]}, "run_times": {"this_property": ["r²SCAN single point with band energies (8 atoms, 400 k-points, bands at 118 k-points): 24 s on 4 vCPUs (AMD EPYC).", "r²SCAN single point with band energies, 4 runs (8 atoms, 400 k-points): from 13 s (bands at 248 k-points) to 15 s (bands at 684 k-points) on 16 vCPUs (AMD EPYC), summing to 56 s.", "BoltzTraP2, band interpolation and Boltzmann transport, 3 runs (8 atoms, 6 bands): from 12 s (118 irreducible k-points) to 16 s (684 irreducible k-points) on 4 vCPUs (AMD EPYC), summing to 40 s.", "Together these used 19 vCPU-minutes."]}}